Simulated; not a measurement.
{"formula": "C16H16N2O10Zn", "space_group": "P1", "property": "Bader charges", "method": {"name": "r²SCAN+rVV10, with Bader's analysis of the density", "program": "our DFT code", "known_error": "In our tests on over 100 crystals, our DFT code's and VASP's mean charges of an element differed by 0.01 e in the median, and by about 0.3 e at most, in perchlorates, where our DFT code's match a calculation with all the electrons."}, "notes": ["Sites are numbered by element in the order of the structure's list, and are given only where an element's atoms differ by 0.05 e or more.", "A Bader charge is not an oxidation state: in a salt it's usually smaller, and in an alloy it also counts how the atoms share the space.", "Our own script averages the atoms' charges, and gives any maximum of the density on a bond between two like atoms of a non-metal or metalloid to those atoms.", "The remaining notes are on the crystal's structure and ground state.", "The gap in r²SCAN+rVV10 is typically 20 to 30% too narrow, by our tests."], "values": {"mean_charges_e": {"N": -1.34, "H": 0.26, "Zn": 1.39, "C": 0.6, "O": -1.26}, "charges_of_unlike_sites_e": {"H1": 0.17, "H2": 0.21, "H3": 0.1, "H4": 0.12, "H5": 0.13, "H6": 0.18, "H7": 0.1, "H8": 0.62, "H9": 0.6, "H10": 0.1, "H11": 0.16, "H12": 0.62, "H13": 0.61, "H14": 0.14, "H15": 0.18, "H16": 0.14, "C1": 1.79, "C2": 0.05, "C3": 0.05, "C4": 0.0, "C5": 0.48, "C6": 0.43, "C7": -0.01, "C8": 0.03, "C9": 0.02, "C10": 1.76, "C11": 0.46, "C12": 0.3, "C13": 1.79, "C14": 1.78, "C15": 0.28, "C16": 0.46, "O1": -1.27, "O2": -1.26, "O3": -1.25, "O4": -1.25, "O5": -1.28, "O6": -1.22, "O7": -1.26, "O8": -1.27, "O9": -1.26, "O10": -1.27}, "mean_basin_volumes_Å3": {"N": 10.6, "H": 4.4, "Zn": 10.8, "C": 8.4, "O": 17.1}}, "structure": {"cell": {"a": 6.741, "b": 7.72, "c": 8.328, "alpha": 104.23, "beta": 93.31, "gamma": 101.32}, "sites": [["N", "1a", -0.0074, -0.0026, -0.0053], ["N", "1a", 0.3099, 0.2942, 0.6611], ["H", "1a", 0.1369, 0.3373, 0.4666], ["H", "1a", 0.2247, 0.216, 0.1193], ["H", "1a", 0.3117, 0.9014, 0.7619], ["H", "1a", 0.2865, 0.5647, 0.7504], ["H", "1a", 0.4383, 1.0113, 0.1988], ["H", "1a", 0.4726, 0.2395, 0.8538], ["H", "1a", 0.5165, 0.5106, 0.8227], ["H", "1a", 0.6167, 0.9165, 0.5047], ["H", "1a", 0.6778, 0.0407, 0.3855], ["H", "1a", 0.7496, 0.0439, 0.8569], ["H", "1a", 0.7708, 0.7724, 0.869], ["H", "1a", 0.7503, 0.2465, 0.6227], ["H", "1a", 0.8795, 0.4412, 0.6358], ["H", "1a", 0.9679, 0.2241, 0.9039], ["H", "1a", 0.9605, 0.5505, 0.9451], ["H", "1a", 0.976, 0.0059, 0.357], ["Zn", "1a", 0.6516, 0.5299, 0.2674], ["C", "1a", 0.0234, 0.7298, 0.4905], ["C", "1a", 0.0247, 0.6961, -0.0135], ["C", "1a", 0.0838, 0.052, 0.4673], ["C", "1a", 0.1305, 0.929, 0.5522], ["C", "1a", 0.173, 0.2349, 0.5245], ["C", "1a", 0.1762, 0.068, 0.0852], ["C", "1a", 0.2161, 0.7645, 0.0766], ["C", "1a", 0.2698, 0.9945, 0.6945], ["C", "1a", 0.2918, 0.9532, 0.1259], ["C", "1a", 0.3362, 0.6326, 0.1186], ["C", "1a", 0.3598, 0.1783, 0.7462], ["C", "1a", 0.4053, 0.4893, 0.7158], ["C", "1a", 0.5116, 0.5645, 0.5817], ["C", "1a", 0.7878, 0.2244, 0.1073], ["C", "1a", 0.8726, 0.1227, 0.9536], ["C", "1a", 0.9161, 0.8155, 0.9454], ["O", "1a", 0.047, 0.6253, 0.578], ["O", "1a", 0.2516, 0.4687, 0.0867], ["O", "1a", 0.5055, 0.4528, 0.4405], ["O", "1a", 0.5201, 0.7029, 0.183], ["O", "1a", 0.5927, 0.7302, 0.6241], ["O", "1a", 0.616, 0.0363, 0.4866], ["O", "1a", 0.6866, 0.338, 0.0755], ["O", "1a", 0.8201, 0.1941, 0.2439], ["O", "1a", 0.8188, 0.3617, 0.7025], ["O", "1a", 0.916, 0.6907, 0.3506]], "relaxed_in": "r²SCAN+rVV10", "starting_structure": "a measured one from the Crystallography Open Database"}, "ground_state": {"method": "r²SCAN+rVV10", "program": "our DFT code", "energy_above_hull_meV_per_atom": 187, "magnetic_order": "none"}, "run_times": {"this_property": ["Our DFT code, r²SCAN+rVV10 single point with Bader charges (45 atoms, 96 k-points): 40 s on 16 vCPUs (AMD EPYC)."]}}